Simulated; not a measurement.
{"formula": "BaAs2P", "space_group": "C2/m", "property": "phonon spectrum", "method": {"name": "harmonic phonons by finite displacements in r²SCAN+rVV10", "program": "The DFT code for the forces and phonopy 4.13 for the interpolation, with our own scripts for the force constants and sums", "known_error": "In our tests of r²SCAN on insulators without moments, the highest optical frequency at Γ, without any longitudinal shift, was typically 1.3% from the measured one (91 crystals) and the entropy at 298 K 1.2% (62), with nine in ten within about 6 and 4%, but one soft polar mode was 30% too low."}, "notes": ["The force constants are from frozen waves at 6 distinct wavevectors, on a superlattice that is at least 9 Å across.", "The LO–TO splitting is from Born charges and ε∞ found by perturbation theory with r²SCAN.", "On a superlattice under 10 Å across the displacements may be off by 5% or more, since it has few of the long waves on which they rest.", "The sums over the modes are given whether or not the crystal survives to each temperature, and leave out anharmonicity and thermal expansion.", "An instability between the calculated wavevectors could be missed, as could a weak one to a uniform strain.", "The Debye temperature is that of a Debye spectrum with the same mean frequency, and can lie far from the usual one, which rests on the sound waves.", "The dispersion's lines are in the reciprocal axes of the conventional cell, and run from Γ up to the wave that doubles the primitive cell. A point with * is interpolated, which is least sure for the lowest branches, and can make a real mode imaginary. At ζ = 0 the longitudinal modes have their shift for that direction. On a superlattice under 10 Å across, a low mode with * can be off by half or more, as one was in our test of HfVGe.", "Wavevectors q are in the reciprocal axes of the conventional cell."], "caution": "The crystal's structure or ground state is in some doubt; see the notes after the results.", "structure": {"cell": {"a": 11.794, "b": 7.95, "c": 4.952, "beta": 113.24}, "sites": [["Ba", "4i", 0.173, 0, 0.3244], ["As", "8j", 0.0922, 0.2627, 0.7281], ["P", "4i", 0.4064, 0, 1.0011]], "relaxed_in": "r²SCAN+rVV10", "starting_structure": "a calculated one, made by putting other elements into a structure from the Materials Project or the Crystallography Open Database and relaxing it with the learned potential PET-OMat"}, "values": {"has_imaginary_modes": false, "highest_frequency_cm-1": 435, "optical_frequencies_at_gamma_cm-1": [56, 76, 82, 90, 93, 103, 108, 111, 119, 136, 142, 157, 177, 216, 225, 228, 298, 310, 335, 365, 427], "frequencies_at_zone_boundary_cm-1": {"q = (1, 0, 1/2)": [36, 62, 65, 67, 77, 79, 87, 92, 97, 105, 112, 122, 127, 138, 156, 195, 214, 225, 235, 302, 311, 347, 356, 435], "q = (1/2, 1/2, 0)": [42, 49, 62, 64, 71, 80, 85, 90, 98, 107, 120, 129, 130, 143, 158, 177, 218, 225, 229, 296, 306, 340, 364, 427], "q = (0, 0, 1/2)": [48, 59, 65, 66, 70, 72, 74, 88, 92, 103, 112, 127, 130, 143, 153, 194, 214, 224, 235, 304, 308, 347, 357, 434], "q = (1, 0, 0)": [52, 54, 63, 67, 73, 78, 92, 95, 96, 103, 111, 133, 134, 146, 154, 179, 218, 224, 230, 299, 311, 336, 362, 429], "q = (1/2, 1/2, 1/2)": [56, 56, 60, 69, 70, 72, 86, 90, 105, 106, 112, 127, 130, 132, 160, 192, 209, 226, 233, 297, 305, 351, 357, 433]}, "dispersion_cm-1": {"(ζ, 0, 0)": {"ζ = 0": [0, 0, 0, 56, 76, 83, 90, 102, 103, 108, 119, 121, 136, 142, 157, 177, 217, 225, 228, 298, 310, 335, 365, 427], "ζ = 1/4*": [16, 19, 29, 59, 76, 82, 86, 101, 102, 110, 119, 121, 136, 143, 156, 177, 217, 225, 229, 298, 310, 335, 365, 427], "ζ = 1/2*": [31, 36, 53, 65, 74, 78, 80, 99, 101, 111, 114, 126, 136, 144, 156, 178, 218, 225, 229, 299, 310, 336, 363, 428], "ζ = 3/4*": [44, 49, 65, 69, 73, 75, 84, 97, 98, 108, 111, 131, 135, 146, 155, 179, 218, 224, 230, 299, 311, 336, 362, 429], "ζ = 1": [52, 54, 63, 67, 73, 78, 92, 95, 96, 103, 111, 133, 134, 146, 154, 179, 218, 224, 230, 299, 311, 336, 362, 429]}, "(0, ζ, 0)": {"ζ = 0": [0, 0, 0, 56, 76, 83, 90, 93, 108, 111, 117, 127, 136, 142, 157, 177, 216, 225, 228, 298, 310, 339, 365, 427], "ζ = 1/4*": [20, 27, 41, 58, 73, 82, 86, 91, 105, 117, 118, 125, 135, 141, 158, 177, 217, 225, 229, 297, 308, 339, 365, 427], "ζ = 1/2*": [39, 49, 63, 67, 74, 79, 83, 83, 103, 106, 120, 129, 134, 142, 158, 177, 217, 226, 230, 296, 306, 340, 365, 427], "ζ = 3/4*": [51, 57, 65, 65, 77, 78, 85, 92, 96, 101, 117, 129, 136, 144, 156, 178, 218, 225, 230, 298, 309, 338, 363, 428], "ζ = 1": [52, 54, 63, 67, 73, 78, 92, 95, 96, 103, 111, 133, 134, 146, 154, 179, 218, 224, 230, 299, 311, 336, 362, 429]}, "(0, 0, ζ)": {"ζ = 0": [0, 0, 0, 56, 76, 83, 90, 97, 103, 108, 118, 119, 136, 149, 157, 177, 217, 225, 228, 298, 310, 335, 365, 427], "ζ = 1/8*": [19, 21, 34, 58, 75, 84, 84, 95, 96, 116, 116, 121, 133, 148, 155, 179, 217, 225, 230, 299, 309, 336, 364, 428], "ζ = 1/4*": [37, 41, 60, 62, 71, 74, 83, 89, 91, 110, 121, 123, 127, 146, 153, 185, 215, 224, 233, 300, 309, 341, 361, 430], "ζ = 3/8*": [53, 54, 59, 64, 69, 75, 79, 87, 89, 104, 117, 126, 128, 144, 153, 191, 214, 224, 235, 302, 308, 345, 358, 433], "ζ = 1/2": [48, 59, 65, 66, 70, 72, 74, 88, 92, 103, 112, 127, 130, 143, 153, 194, 214, 224, 235, 304, 308, 347, 357, 434]}}, "density_of_states": {"bin_width_cm-1": 25, "percent_of_modes": [0, 5, 15, 15, 11, 11, 4, 4, 6, 7, 0, 3, 5, 4, 4, 0, 0, 4]}, "mean_frequency_cm-1": 167, "mean_frequency_by_element_cm-1": {"Ba": 82, "As": 150, "P": 287}, "debye_temperature_of_the_mean_frequency_K": 321, "widest_gap_cm-1": 62, "branch_groups": [{"branches": 15, "range_cm-1": [0, 161], "kinetic_energy_percent": {"As": 53, "Ba": 40}}, {"branches": 1, "range_cm-1": [177, 195], "kinetic_energy_percent": {"As": 51, "P": 45}}, {"branches": 3, "range_cm-1": [209, 235], "kinetic_energy_percent": {"As": 86, "P": 14}}, {"branches": 2, "range_cm-1": [296, 311], "kinetic_energy_percent": {"P": 74, "As": 26}}, {"branches": 2, "range_cm-1": [335, 365], "kinetic_energy_percent": {"P": 80, "As": 20}}, {"branches": 1, "range_cm-1": [427, 435], "kinetic_energy_percent": {"P": 99}}], "zero_point_energy_meV_per_atom": 31.1, "vibrational_free_energy_meV_per_atom": {"50 K": 30, "100 K": 25, "200 K": 3, "298 K": -30, "600 K": -173, "1000 K": -422}, "vibrational_entropy_J_per_K_mol_atoms": {"50 K": 5.4, "100 K": 14.3, "200 K": 27.5, "298 K": 36.5, "600 K": 53.2, "1000 K": 65.8}, "isochoric_heat_capacity_J_per_K_mol_atoms": {"50 K": 9.2, "100 K": 16.2, "200 K": 21.5, "298 K": 23.2, "600 K": 24.5, "1000 K": 24.8}, "isochoric_specific_heat_at_298_K_J_per_g_K": 0.292, "mean_on_site_force_constant_N_per_m": {"Ba": 61, "As": 126, "P": 172}, "rms_displacement_along_one_axis_at_298_K_Å": {"Ba": 0.11, "As": 0.108, "P": 0.101}, "rms_displacement_along_one_axis_at_0_K_Å": {"Ba": 0.041, "As": 0.045, "P": 0.051}, "rms_displacement_by_axis_at_298_K_Å": {"Ba": {"a": 0.11, "b": 0.112, "c": 0.109}, "As": {"a": 0.111, "b": 0.097, "c": 0.109}, "P": {"a": 0.1, "b": 0.103, "c": 0.102}}}, "ground_state": {"method": "r²SCAN+rVV10", "program": "dft", "energy_above_hull_meV_per_atom": 11, "magnetic_order": "none"}, "notes_on_the_results": {"notes": ["The optical frequencies at Γ are without the shift of the longitudinal modes, which takes none above the highest.", "The zone's boundary is listed only where a wave doubles the cell. The softest mode there has 52% of its kinetic energy on As and 41% on Ba.", "The remaining notes are on the crystal's structure and ground state.", "At its size, the gap in r²SCAN+rVV10 is typically 20 to 40% too narrow, by our tests, and can be under half the real one."]}, "run_times": {"this_property": ["r²SCAN+rVV10 single point, 60 runs: from 8 s (8 atoms, 288 k-points) to 41 s (16 atoms, 144 k-points) on 16 vCPUs (AMD EPYC), summing to 26 min.", "r²SCAN DFPT permittivity and Born charges with their ground state (8 atoms, 120 k-points, further k-points of its own for the field's response): 4 s on one H100 GPU.", "phonopy, phonon spectrum and thermal properties from given force constants (8 atoms): 2 s on 4 vCPUs (AMD EPYC).", "phonopy, phonon density of states from given force constants (8 atoms): 2 s on 4 vCPUs (AMD EPYC).", "phonopy, phonon dispersion from given force constants (8 atoms): 2 s on 4 vCPUs (AMD EPYC).", "Together these used 6.9 vCPU-hours and 4 s of an H100."]}}